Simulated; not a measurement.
{"formula": "FeNi9Sn2", "space_group": "P4/mmm", "property": "magnetic ground state among collinear orders", "method": {"name": "r²SCAN", "program": "dft", "known_error": "On metals of V to Ni other than oxides and halides in our tests, it told rightly whether a magnet has a net moment or is an antiferromagnet in 82 of 96, made strong magnets' net moments 14% too large on average, and gave moments to 13 of 22 that have no magnetic order. Its competing phases and elements may have used any of our builds. Put on one zero, their energies agreed within 0.13 meV per atom in nine of ten, but about one magnetic run in fifty ended in another state."}, "notes": ["The moments are spins alone, and a site's is that within a sphere whose radius is about 0.4 of its atom's shortest bond.", "A label such as Ni1 counts that element's sites, in the structure's order.", "The values with spin–orbit coupling rest on a further run, with no atom moved and the spins started along c. All the others leave it out.", "Moments that are too large can reverse the polarisation's sign, as they do in iron.", "r²SCAN puts the magnetic metals Cr, Fe and Co too low in energy beside many of their compounds, so one that has been made can seem unstable, most of all where that element is among its competing phases.", "In our tests r²SCAN made most magnetic metals' net moments too large, a few by over half. A weak moment can be several times too large, and even a large one may not be real."], "caution": "Some of these results are doubtful; see the notes after them.", "values": {"magnetic_order": "ferromagnetic", "kind_of_order_is_decided_in_this_method": false, "net_moment_μB_per_formula_unit": 6.12, "magnetisation_T": 0.5, "site_moments_μB": {"Fe": 3.23, "Ni1": 0.79, "Ni2": -0.04, "Ni3": 0.14, "Ni4": 0.6}, "spin_polarisation_at_fermi_level_percent": -46, "with_spin_orbit": {"sizes_of_spin_moments_μB": {"Fe": 3.23, "Ni": {"from": 0.04, "to": 0.79}}, "net_spin_moment_μB_per_formula_unit": 6.15}, "without_it_on_the_same_k_points": {"sizes_of_spin_moments_μB": {"Fe": 3.23, "Ni": {"from": 0.04, "to": 0.79}}, "net_spin_moment_μB_per_formula_unit": 6.17}, "list_of_orders": [{"order": "parallel spins", "energy_meV_per_magnetic_atom": 0}, {"order": "spins opposed in none of the Fe–Fe pairs at 3.65 Å and all at 10.81 Å", "energy_meV_per_magnetic_atom": 1.3}, {"order": "spins opposed in 1/4 of the Fe–Fe pairs at 3.65 Å and none at 10.81 Å", "energy_meV_per_magnetic_atom": 41}, {"order": "spins opposed in half of the Fe–Fe pairs at 3.65 Å and none at 10.81 Å", "energy_meV_per_magnetic_atom": 63}, {"order": "spins opposed in all of the Fe–Fe pairs at 3.65 Å and none at 10.81 Å", "energy_meV_per_magnetic_atom": 66}]}, "structure": {"cell": {"a": 3.65, "c": 10.812}, "sites": [["Fe", "1a", 0, 0, 0], ["Ni", "1c", 0.5, 0.5, 0], ["Ni", "2e", 0, 0.5, 0.5], ["Ni", "2h", 0.5, 0.5, 0.3285], ["Ni", "4i", 0, 0.5, 0.1524], ["Sn", "2g", 0, 0, 0.3274]], "relaxed_in": "r²SCAN", "starting_structure": "a calculated one from the Alexandria database"}, "ground_state": {"method": "r²SCAN", "program": "dft", "energy_above_hull_meV_per_atom": 19}, "notes_on_the_results": {"notes": ["By their coarse meshes of k-points, the list's energies can be several meV off.", "The polarisation is averaged over about 0.1 eV, and is negative since it favours the minority spin.", "The magnetic order is undecided, since the lowest states are too close to rank with confidence. One of them has opposed spins and no net moment, and the values are for another.", "This is the lowest state found from nine collinear starts. The list's distances and energies, per magnetic atom, are from rougher runs with fewer k-points, on the structure relaxed from parallel spins. With the two compared states relaxed and with the full k-points, the best other state lies 2.5 meV per magnetic atom higher. The list leaves out further states, from +64 up. The atoms that count as magnetic here are all of the Fe and 5/9 of the Ni."]}}